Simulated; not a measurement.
{"formula": "CuCdPtO4", "space_group": "Imma", "property": "magnetic ground state among collinear orders", "method": {"name": "r²SCAN+U (U = 3 eV on Cu)", "program": "dft", "known_error": "It can choose the wrong order, or give one to a crystal that really has none, and on three antiferromagnets of divalent Cu in our tests, r²SCAN with a U made the strongest coupling 1.3 to 1.9 times the measured one. Its competing phases and elements may have used any of our builds. Put on one zero, their energies agreed within 0.13 meV per atom in nine of ten, but about one magnetic run in fifty ended in another state."}, "notes": ["The moments are spins alone, and a site's is that within a sphere whose radius is about 0.4 of its atom's shortest bond.", "A label such as O1 counts that element's sites, in the structure's order.", "The values with spin–orbit coupling rest on a further run, with no atom moved and the spins started along c. All the others leave it out.", "In our tests on ten oxides and oxychlorides of divalent Cu, the gap in r²SCAN with a U missed measured ones by 0.4 eV on average, and was from 1.0 too narrow to 0.4 too wide.", "Where Cu is beyond divalent, the gap and the moments can be false: r²SCAN with a U gave both to LaCuO₃, whose films are paramagnetic metals (Wang et al., arXiv:2504.07369, 2025)."], "caution": "Some of these results are doubtful; see the notes after them.", "structure": {"cell": {"a": 5.805, "b": 6.224, "c": 9.497}, "sites": [["Cu", "4c", 0.25, 0.25, 0.25], ["Cd", "4e", 0, 0.25, 0.6611], ["Pt", "4a", 0, 0, 0], ["O", "8h", 0, 0.0397, 0.2112], ["O", "8i", 0.2222, 0.25, 0.9937]], "relaxed_in": "r²SCAN+U (U = 3 eV on Cu)", "starting_structure": "a calculated one from the Alexandria database"}, "values": {"magnetic_order": "antiferromagnetic", "kind_of_order_is_decided_in_this_method": true, "net_moment_μB_per_formula_unit": 0.0, "site_moments_μB": {"Cu": [0.68, -0.68], "O1": [0.14, -0.14, 0.0]}, "with_spin_orbit": {"sizes_of_spin_moments_μB": {"Cu": 0.68}}, "without_it_on_the_same_k_points": {"sizes_of_spin_moments_μB": {"Cu": 0.68}}, "list_of_orders": [{"order": "the ground state's order (spins opposed in half of the Cu–Cu pairs at 2.90 Å, half at 5.68 Å and all at 6.22 Å)", "energy_meV_per_magnetic_atom": -4.6}, {"order": "spins opposed in half of the Cu–Cu pairs at 2.90 Å, half at 5.68 Å and none at 6.22 Å", "energy_meV_per_magnetic_atom": -2.7}, {"order": "spins opposed in half of the Cu–Cu pairs at 2.90 Å, none at 5.68 Å and none at 6.22 Å", "energy_meV_per_magnetic_atom": -2.7}, {"order": "spins opposed in none of the Cu–Cu pairs at 2.90 Å, half at 5.68 Å and all at 6.22 Å", "energy_meV_per_magnetic_atom": -2.2}, {"order": "parallel spins", "energy_meV_per_magnetic_atom": 0}, {"order": "spins opposed in all of the Cu–Cu pairs at 2.90 Å, half at 5.68 Å and all at 6.22 Å", "energy_meV_per_magnetic_atom": 4.4}]}, "ground_state": {"method": "r²SCAN+U", "program": "dft", "energy_above_hull_meV_per_atom": 10}, "notes_on_the_results": {"notes": ["By their coarse meshes of k-points, the list's energies can be several meV off.", "Spins are opposed in half of the Cu–Cu pairs at 2.90 Å. The spins form (110) layers 2.1 Å apart, two up and two down.", "This is the lowest state found from ten collinear starts. The list's distances and energies, per Cu, are from rougher runs with fewer k-points, on the structure relaxed from parallel spins. With the full k-points, and relaxed only where that promised a gain, this state lies 4.6 meV per Cu below parallel spins. Relaxing this order promised next to no gain, so its structure is the one to which the parallel start relaxed. The list leaves out further states, from +0.2 up.", "The electrons with a U may settle in several states, and this is the lowest that a search found in this cell."]}}